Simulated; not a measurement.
{"formula": "CuGeO3", "space_group": "R-3", "property": "surface energy and band edges", "of": {"face": "(0 2 -2 1)", "termination": "Cu, with O (out of CuO2) at 0.75 Å, O (out of GeO2) at 1.33 Å, O (out of GeO) at 2.00 Å, Ge (out of GeO) at 2.27 Å, GeO (out of GeO2) at 3.05 Å, O at 3.32 Å, CuO (out of CuO2) at 3.46 Å, Cu at 3.92 Å, O at 4.02 Å, O at 4.16 Å and GeO at 4.46 Å beneath it as cut"}, "method": {"name": "r²SCAN on a slab", "program": "dft", "known_error": "Magnets with a gap are untested, and on ten faces of other crystals ionisation energies were on average 0.8 eV too low in r²SCAN and 0.4 eV off in HSE06, and up to 1.7 and 1.1 too low."}, "notes": ["The slab was started in the crystal's magnetic order, and no other was tried at the face.", "The band edges are the crystal's own, and leave out the face's states in the gap.", "The moments are sizes, for each element's outermost atoms, however deep those lie. Each is within a sphere whose radius is about 0.4 of its atom's shortest bond, so a change in that bond at the face changes the value by that alone.", "The cut isn't flat, but goes round some atoms.", "The cut breaks 9.8 Cu–O (1.92 Å) bonds per nm², for the two new faces together.", "The slab's atoms weren't shaken in DFT, so any distortion that orders the orbitals at the face may have been missed. In our tests with a U on six faces whose ions have a choice of orbitals, shaking lowered two surface energies, by 12 and 23%.", "The slab is bare and stoichiometric. A learned potential (PET-OMat) chose its cut and starting positions, from which r²SCAN relaxed it, with its middle held. A reconstruction may have been missed.", "The remaining notes are on the crystal's structure and ground state.", "r²SCAN can choose the wrong magnetic order, or give one to a crystal that really has none."], "caution": "The crystal's structure or ground state is in some doubt; see the notes after the results.", "values": {"surface_energy_J_per_m2": 0.94, "ionisation_energy_eV": 6.17, "electron_affinity_eV": 4.41, "gap_at_face_eV": 0.45, "filled_surface_states_above_valence_top_eV": 0.16, "empty_surface_states_below_conduction_bottom_eV": 1.15, "tensile_surface_stress_averaged_over_directions_N_per_m": 0.2, "outer_atoms_move_out_from_slab_middle_A": {"Cu": -0.39}, "moment_within_spheres_of_topmost_atoms_μB": {"Cu": 0.52}, "their_moment_within_spheres_in_the_crystal_μB": {"Cu": 0.65}}, "structure": {"cell": {"a": 14.896, "c": 7.981}, "sites": [["Cu", "18f", 0.0098, 0.4101, 0.4479], ["Ge", "18f", 0.0412, 0.8207, 0.5356], ["O", "18f", 0.0104, 0.7073, 0.4226], ["O", "18f", 0.0469, 0.5474, 0.3734], ["O", "18f", 0.0732, 0.1826, 0.4002]], "relaxed_in": "r²SCAN", "starting_structure": "a calculated one from the Materials Cloud three-dimensional crystals database, as copied in the data set Massive Atomic Diversity", "slab": {"atoms": 180, "thickness_A": 30.1, "surface_cell": {"a": 10.11, "b": 10.11, "gamma": 94.9}}}, "ground_state": {"method": "r²SCAN", "program": "dft", "energy_above_hull_meV_per_atom": 53, "magnetic_order": "antiferromagnetic"}, "notes_on_the_results": {"notes": ["A calculation of the band edges in HSE06 failed.", "The remaining notes are on the crystal's structure and ground state.", "Another structure of this formula, a measured one (COD 1539510) in space group Pmma, lies 17 meV per atom below the crystal.", "Without a U, the gap in r²SCAN of a compound with moments on an open d shell can be several times too narrow."]}, "run_times": {"this_property": ["The learned potential PET-OMat, first guess at the structure, which DFT may not use (60 atoms): 12 s on 4 vCPUs (AMD EPYC).", "The learned potential PET-OMat, screening and relaxations of candidate slabs, 6 runs: from 8 s (at most 96 atoms) to 23 min (at most 196 atoms, 9 faces) on 16 vCPUs (AMD EPYC), summing to 31 min.", "r²SCAN relaxation in a fixed cell, 10 runs (spin-polarised, cell with vacuum): from 5.5 min (120 atoms, 4 k-points, 7 steps) to 15 min (180 atoms, 9 k-points, 7 steps) on 16 vCPUs (AMD EPYC), summing to 95 min.", "r²SCAN relaxation in a fixed cell (180 atoms, 12 k-points, spin-polarised, cell with vacuum, 4 steps): 6.1 min on 32 vCPUs (AMD EPYC).", "r²SCAN single point, 17 runs (spin-polarised): from 36 s (60 atoms, 16 k-points) to 12 min (180 atoms, 4 k-points, cell with vacuum) on 16 vCPUs, summing to 64 min.", "r²SCAN single point (180 atoms, 24 k-points, spin-polarised, cell with vacuum): 18 min on 32 vCPUs (Intel Xeon).", "r²SCAN single point with band energies (180 atoms, 24 k-points, bands at 14 k-points, spin-polarised, cell with vacuum): 29 min on 32 vCPUs (Intel Xeon).", "r²SCAN single point with band energies, 5 runs (spin-polarised): from 17 s (60 atoms, 2×2×2 k-mesh, bands at 1 k-point) to 13 min (180 atoms, 9 k-points, bands at 14 k-points, cell with vacuum) on 16 vCPUs (AMD EPYC), summing to 44 min.", "HSE06 single point (60 atoms, 2×2×2 k-mesh, spin-polarised): 41 s on 32 vCPUs (AMD EPYC).", "HSE06 single point, 2 runs (120 atoms, 2 k-points, spin-polarised, cell with vacuum): 5.9 to 6.1 h each on 32 vCPUs (Intel Xeon).", "HSE06 single point, with its SCF unconverged, 3 runs (120 atoms, 4 k-points, spin-polarised, cell with vacuum): 1.7 to 4.4 h each on 32 vCPUs (Intel Xeon), summing to 8.4 h.", "HSE06 single point, out of memory (120 atoms, 4 k-points, spin-polarised, cell with vacuum): 78 s on 16 vCPUs (AMD EPYC).", "Together these used 743 vCPU-hours.", "These runs were for 5 cuts of its faces together."]}}